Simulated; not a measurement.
{"formula": "Ba2Pd2Zn3", "space_group": "C2/m", "property": "electric field gradients and quadrupole couplings", "method": {"name": "r²SCAN", "program": "our DFT code", "known_error": "In our tests on 74 crystals, 83 quadrupole couplings of various elements lay typically 10% from the measured ones, and within 25% four times in five, though small ones can be far off."}, "notes": ["The gradients are for atoms at rest. Vzz is the tensor's principal value of largest size. A coupling is the size of eQVzz/h, for the isotope's tabulated quadrupole moment Q (Stone, IAEA, INDC(NDS)-0833, 2021). A site's number counts its element's sites in the structure's order.", "The gradient at Pd is what is left of large parts that cancel. In our repeats of gradients over 0.3 × 10²¹ V/m² that passed our other checks, our DFT code's and VASP's sizes differed by over a quarter at 3 of 36 sites of Pd and 12 of 55 of Pt."], "caution": "Some of these results are doubtful; see the notes after them.", "values": {"sites": {"Ba": {"Vzz_1e21_V_per_m2": -13.5, "asymmetry": 0.39, "isotope": "137Ba", "quadrupole_coupling_size_MHz": 77.1, "highest_NQR_line_MHz": 39.5}, "Pd": {"Vzz_1e21_V_per_m2": 12.6, "asymmetry": 0.64, "isotope": "105Pd", "quadrupole_coupling_size_MHz": 202, "highest_NQR_line_MHz": 56.6}, "Zn1": {"Vzz_1e21_V_per_m2": 8.87, "asymmetry": 0.36, "Vzz_axis": "at 89° to its shortest bond (to Pd)", "isotope": "67Zn", "quadrupole_coupling_size_MHz": 26.2, "highest_NQR_line_MHz": 7.66}, "Zn2": {"Vzz_1e21_V_per_m2": 5.95, "asymmetry": 0.39, "Vzz_axis": "at 72° to its shortest bond (to Pd)", "isotope": "67Zn", "quadrupole_coupling_size_MHz": 17.6, "highest_NQR_line_MHz": 5.12}}}, "structure": {"cell": {"a": 11.486, "b": 4.153, "c": 7.906, "beta": 118.74}, "sites": [["Ba", "4i", 0.3668, 0, 0.2455], ["Pd", "4i", 0.3775, 0, 0.7968], ["Zn", "2a", 0, 0, 0], ["Zn", "4i", 0.165, 0, 0.4331]], "relaxed_in": "r²SCAN", "starting_structure": "a calculated one from the Alexandria database"}, "ground_state": {"method": "r²SCAN", "program": "our DFT code", "energy_above_hull_meV_per_atom": 20, "magnetic_order": "none"}, "notes_on_the_results": {"notes": ["At Ba and Pd, a coarser mesh of k-points may change the gradient by up to a quarter, or by 0.04 × 10²¹ V/m² where it is small."]}, "run_times": {"this_property": ["Our DFT code, r²SCAN single point with electric field gradients, 2 runs (7 atoms): 18 s (1,176 k-points) and 33 s (2,400 k-points) on 16 vCPUs (AMD EPYC)."]}}